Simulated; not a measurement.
{"formula": "In3CrO6", "space_group": "R-3", "property": "Bader charges", "method": {"name": "r²SCAN+U (U = 1 eV on Cr), with Bader's analysis of the density", "program": "our DFT code", "known_error": "In our tests on over 100 crystals, our DFT code's and VASP's mean charges of an element differed by 0.01 e in the median, and by about 0.3 e at most, in perchlorates, where our DFT code's match a calculation with all the electrons."}, "notes": ["A Bader charge is not an oxidation state: in a salt it's usually smaller, and in an alloy it also counts how the atoms share the space.", "Our own script averages the atoms' charges, and gives any maximum of the density on a bond between two like atoms of a non-metal or metalloid to those atoms.", "The remaining notes are on the crystal's structure and ground state.", "In our tests on oxides, the gap in r²SCAN with a U missed measured ones by 0.5 eV on average, and was about as often too wide as too narrow.", "r²SCAN+U can choose the wrong magnetic order, or give one to a crystal that really has none."], "caution": "The crystal's structure or ground state is in some doubt; see the notes after the results.", "structure": {"cell": {"a": 8.954, "c": 10.575}, "sites": [["In", "18f", 0.0421, 0.2667, 0.2069], ["Cr", "3a", 0, 0, 0], ["Cr", "3b", 0, 0, 0.5], ["O", "18f", 0.0245, 0.2046, 0.4031], ["O", "18f", 0.0269, 0.185, 0.8823]], "relaxed_in": "r²SCAN+U (U = 1 eV on Cr)", "starting_structure": "a calculated one from the Alexandria database"}, "values": {"mean_charges_e": {"In": 1.96, "Cr": 1.88, "O": -1.29}, "mean_basin_volumes_Å3": {"In": 12.2, "Cr": 7.8, "O": 13.0}}, "ground_state": {"method": "r²SCAN+U", "program": "our DFT code", "energy_above_hull_meV_per_atom": 13, "magnetic_order": "ferrimagnetic", "kind_of_order_is_decided_in_this_method": false}, "notes_on_the_results": {"notes": ["The remaining notes are on the crystal's structure and ground state.", "The magnetic order is undecided, since the lowest states are too close to rank with confidence. Its opposed Cr moments are equal, as in an antiferromagnet, and it counts as ferrimagnetic only because no symmetry relates their sites."]}, "run_times": {"this_property": ["Our DFT code, r²SCAN+U single point with Bader charges (20 atoms, 6×6×6 k-mesh, spin-polarised): 34 s on 16 vCPUs (AMD EPYC)."]}}